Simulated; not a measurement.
{"formula": "Ti3WMo2B4", "space_group": "Amm2", "property": "Bader charges", "method": {"name": "r²SCAN, with Bader's analysis of the density", "program": "our DFT code", "known_error": "In our tests on over 100 crystals, our DFT code's and VASP's mean charges of an element differed by 0.01 e in the median, and by about 0.3 e at most, in perchlorates, where our DFT code's match a calculation with all the electrons."}, "notes": ["Sites are numbered by element in the order of the structure's list, and are given only where an element's atoms differ by 0.05 e or more.", "A Bader charge is not an oxidation state: in a salt it's usually smaller, and in an alloy it also counts how the atoms share the space.", "Our own script averages the atoms' charges, and gives any maximum of the density on a bond between two like atoms of a non-metal or metalloid to those atoms.", "Electrons between the atoms, as in an electride, count as an atom's unless the density has a maximum there.", "The values leave out spin–orbit coupling."], "structure": {"cell": {"a": 3.155, "b": 8.444, "c": 8.477}, "sites": [["Ti", "2a", 0, 0, 0], ["Ti", "4e", 0.5, 0.2482, 0.0757], ["W", "2a", 0, 0, 0.6469], ["Mo", "4d", 0, 0.1766, 0.3265], ["B", "2b", 0.5, 0, 0.2179], ["B", "2b", 0.5, 0, 0.4362], ["B", "4e", 0.5, 0.1083, 0.8238]], "relaxed_in": "r²SCAN", "starting_structure": "a calculated one, made by putting other elements into a structure from the Materials Project or the Crystallography Open Database and relaxing it with the learned potential PET-OMat"}, "values": {"mean_charges_e": {"Ti": 1.25, "W": 0.37, "Mo": 0.29, "B": -1.18}, "charges_of_unlike_sites_e": {"Ti1": 1.29, "Ti2": 1.23, "B1": -1.2, "B2": -1.08, "B3": -1.21}, "mean_basin_volumes_Å3": {"Ti": 9.3, "W": 15.0, "Mo": 14.7, "B": 10.2}}, "ground_state": {"method": "r²SCAN", "program": "our DFT code", "energy_above_hull_meV_per_atom": 37, "magnetic_order": "none"}, "run_times": {"this_property": ["Our DFT code, r²SCAN single point with Bader charges (10 atoms, 800 k-points): 51 s on 4 vCPUs (AMD EPYC)."]}}